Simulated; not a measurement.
{"material": "amorphous SnO₂", "defect": "Ni in place of Sn", "method": "These results are calculated by density functional theory, in the hybrid HSE06 unless a key names another functional. The film is modelled by 6 periodic cells, with no surface, which were chosen from 8 for a low energy and a wide gap. First the learned potential PET-MAD-S 1.6 quenched them from the melt at about 60 K/ps, with springs to keep hot anions from pairing. r²SCAN then aged each by keeping whichever of over 100 local disturbances lowered it, and r²SCAN+rVV10 relaxed it to zero stress. Plain r²SCAN then relaxed its atoms once more. Each site is a random Sn atom of a cell. The film only relaxes about the defect, and isn't melted or annealed with it, so an impurity that was there during growth may be bonded otherwise. Our plane-wave PAW DFT code relaxed each charge at fixed volume and spin, first in r²SCAN (500 eV) from distorted starts and from the neighbouring charges' structures, and then in HSE06 (450 eV) from the best of those, at the k-point (¼, ¼, ¼), with Γ too for the band edges. Spin–orbit coupling and zero-point motion are left out. Charged cells have Kumagai and Oba's correction, and vertical levels that of Gake et al., both in our own code, with the film's dielectric constants from perturbation theory in r²SCAN, at Γ in one to three of its cells.", "known_error": "In our tests, mostly on vacancies, H and main-group guests in oxides and nitrides, a site's thermodynamic level in HSE06 moved by 0.05 eV in VASP at the same structures (root mean square), by 0.2 in a cell four times as large, and by 0.2 with 60% more starts, which moved a mean of six sites by 0.1. Most hardly moved, and a few by 1 eV or more. Those starts moved HSE06's vertical levels by 0.4 eV, and formation energies in both HSE06 and r²SCAN by 0.2, apart from two sites in Si₃N₄. Where we compared them, HSE06's gaps of such cells lay from about 1.5 eV under measured ones (SiO₂ and AlN) to about 1 over (Nb₂O₅), so whether a level near an edge is in a real film's gap isn't settled.", "check_against_measurements": "In HSE06, eleven vertical levels in amorphous oxides were 0.9 eV from measured absorption, photoemission and detrapping energies (root mean square), which misses our bar of 0.6, though an absorption also has the attraction that these leave out. The error in a change was 1.2 eV, against 2.1 for predicting none. HSE06's thermodynamic levels in two silicate glasses failed against redox potentials in melts: under 80% of pairs were in order, and changes were worse than predicting none. A melt compensates each charge and these cells don't, and the errors follow the defect's charge, by about 1 eV for each unit.", "definitions": "A level is the Fermi level at which two relaxed charges are equal in energy, whatever barrier lies between them. A vertical level keeps the atoms of its first charge, and has no attraction between electron and hole. Each method's edges are its own highest filled and lowest empty levels of the same cell with nothing added. They can be tail states, and they and the film's own traps can lie on the miscoordinated atoms that a fast quench leaves. U is the level at which a charge gains an electron less that at which it loses one. It is given only at sites where every carrier is on or beside the defect, and the spin on the Ni changes in both steps with no bond between anions made or broken, so its mean needn't be the difference of the mean levels. A carrier counts as spread if under about half of it lies in a sphere of 15 atoms' volume. So small a cell can't hold a shallow, hydrogen-like state. A state with no unpaired electron is spin-restricted. Each method has its own state of each charge, which is the lowest that it found, except that one with a spread carrier has to be 0.7 eV lower to count, and one with a carrier trapped elsewhere 0.5 eV. Charges that weren't tried can be lower, as the film itself can trap further carriers. A bond is any contact within 0.45 Å of the covalent radii's sum that no third atom bridges at over 80°. Formation energies have the Fermi level at the method's own valence edge, and exchange atoms with fcc Ni and grey Sn. They leave out what the glass itself gained, where undoing the defect shows a gain. If the Ni held all the change, its formal valence would be the charge plus 4. An atom's spin or share is that in its Voronoi cell.", "charges_tried": ["+1", "0", "−1", "−2", "−3"], "site": "3 of 6", "place_angstrom": [0.81, 7.29, 3.57], "bonds_of_the_Sn_that_was_there_in_r2scan": "O at 1.97, O at 2.00, O at 2.07, O at 2.10, O at 2.11 Å", "the_host_cells_atoms_by_number_of_bonds_in_r2scan": {"O": {"2": 6, "3": 63, "4": 1}, "Sn": {"5": 7, "6": 26, "7": 2}}, "structure_before_relaxing_made_from_the_r2scan_host": {"lattice_angstrom": [[11.055, -0.029, 0.294], [-0.033, 10.935, 0.009], [0.3, 0.011, 10.992]], "positions_angstrom": {"O1": [2.7, 7.37, 2.91], "O2": [2.78, 3.49, 9.49], "O3": [1.18, 5.95, 7.77], "O4": [7.9, 0.56, 2.01], "O5": [6.84, 5.52, 5.98], "O6": [4.8, 1.74, 8.73], "O7": [2.61, 1.46, 0.22], "O8": [8.23, 10.65, 9.56], "O9": [5.56, 3.01, 2.91], "O10": [2.59, 2.99, 2.46], "O11": [0.61, 1.98, 4.52], "O12": [7.83, 2.96, 0.97], "O13": [1.97, 9.09, 0.44], "O14": [7.21, 7.08, 8.13], "O15": [4.06, 9.74, 4.47], "O16": [9.7, 3.33, 2.94], "O17": [9.35, 5.8, 1.51], "O18": [0.13, 1.37, 2.03], "O19": [7.12, 10.46, 4.66], "O20": [9.08, 8.6, 1.82], "O21": [4.28, 8.81, 1.6], "O22": [10.06, 2.0, 10.49], "O23": [0.79, 4.03, 0.92], "O24": [5.97, 6.22, 0.98], "O25": [1.01, 0.75, 8.56], "O26": [7.3, 2.16, 9.53], "O27": [8.16, 2.06, 5.32], "O28": [6.03, 9.34, 8.86], "O29": [4.52, 7.63, 10.32], "O30": [3.42, 7.42, 5.32], "O31": [0.66, 7.01, 1.48], "O32": [7.35, 5.45, 2.99], "O33": [8.42, 9.14, 6.77], "O34": [9.36, 4.67, 5.61], "O35": [11.0, 7.51, 10.44], "O36": [6.04, 3.33, 7.26], "O37": [6.68, 8.38, 2.82], "O38": [2.47, 0.24, 2.85], "O39": [9.8, 6.7, 7.44], "O40": [1.32, 10.71, 5.54], "O41": [7.27, 4.78, 9.84], "O42": [4.96, 6.11, 3.9], "O43": [10.12, 9.22, 8.73], "O44": [9.99, 0.81, 7.36], "O45": [6.08, 8.06, 5.68], "O46": [10.35, 4.78, 9.79], "O47": [9.61, 10.64, 4.34], "O48": [6.77, 0.32, 7.13], "O49": [5.82, 0.34, 11.05], "O50": [1.97, 8.74, 7.93], "O51": [0.37, 9.19, 2.78], "O52": [0.8, 8.02, 5.4], "O53": [0.29, 5.29, 3.59], "O54": [10.34, 10.58, 0.36], "O55": [3.63, 10.47, 9.78], "O56": [4.91, 3.15, 0.35], "O57": [4.92, 1.18, 5.28], "O58": [8.94, 3.64, 7.96], "O59": [3.32, 3.18, 4.81], "O60": [4.87, 0.6, 2.34], "O61": [3.58, 5.29, 1.36], "O62": [2.79, 1.67, 7.18], "O63": [4.0, 9.92, 7.06], "O64": [9.13, 7.14, 4.39], "O65": [0.76, 3.43, 7.0], "O66": [2.23, 6.09, 10.35], "O67": [4.82, 5.15, 9.44], "O68": [7.8, 7.72, 10.59], "O69": [3.83, 4.72, 6.84], "O70": [4.14, 7.02, 7.84], "Sn71": [6.36, 0.38, 9.14], "Sn72": [0.6, 0.09, 3.59], "Sn73": [5.4, 4.9, 2.38], "Sn74": [7.77, 3.66, 6.32], "Sn75": [5.52, 10.23, 5.81], "Sn76": [8.55, 0.24, 6.04], "Sn77": [9.24, 5.21, 3.61], "Sn78": [3.79, 1.7, 3.6], "Sn79": [10.53, 4.81, 7.51], "Sn80": [4.91, 6.32, 6.04], "Sn81": [0.67, 3.3, 2.94], "Sn82": [11.03, 5.66, 0.33], "Sn83": [9.44, 1.77, 1.52], "Sn84": [8.13, 9.8, 3.11], "Sn85": [8.03, 7.24, 6.11], "Sn86": [2.89, 7.26, 0.87], "Sn87": [6.24, 6.55, 9.92], "Sn88": [2.47, 9.07, 5.92], "Sn89": [3.48, 10.6, 0.98], "Sn90": [10.24, 0.2, 9.46], "Sn91": [7.72, 7.06, 1.58], "Sn92": [4.29, 2.73, 6.44], "Sn93": [2.8, 3.56, 0.54], "Sn94": [4.01, 8.82, 8.76], "Sn95": [5.76, 3.44, 9.37], "Sn96": [8.09, 8.77, 8.82], "Sn97": [11.02, 8.85, 1.03], "Sn98": [0.84, 1.53, 6.55], "Sn99": [8.79, 3.51, 10.0], "Sn100": [0.28, 7.73, 8.12], "Sn101": [2.98, 5.4, 8.56], "Sn102": [2.83, 1.33, 9.2], "Sn103": [4.58, 8.09, 3.49], "Sn104": [6.19, 1.75, 1.34], "Ni105": [0.81, 7.29, 3.57]}}, "gap_in_hse06_ev": 2.38, "gap_in_r2scan_ev": 1.26, "levels": [{"charges": "+1/0", "above_valence_edge_in_hse06_ev": 1.71, "below_conduction_edge_in_hse06_ev": 0.67, "above_valence_edge_in_r2scan_ev": 0.84, "notes_on_hse06": ["Here the spin changes on the atoms beside the Ni, and hardly on the Ni itself."]}, {"charges": "0/−1", "above_valence_edge_in_hse06_ev": 2.53, "below_conduction_edge_in_hse06_ev": -0.16, "above_valence_edge_in_r2scan_ev": 1.16, "notes_on_hse06": ["Here it lies above the conduction edge, so charge −1 is at best metastable."]}, {"charges": "−1/−2", "above_valence_edge_in_hse06_ev": 1.77, "below_conduction_edge_in_hse06_ev": 0.61, "above_valence_edge_in_r2scan_ev": 1.34}, {"charges": "−2/−3", "above_valence_edge_in_hse06_ev": null, "below_conduction_edge_in_hse06_ev": null, "notes_on_hse06": ["Here there is no value, as a carrier is spread over the cell at charge −3."]}, {"charges": "0/−2", "above_valence_edge_in_hse06_ev": 2.15, "below_conduction_edge_in_hse06_ev": 0.23, "above_valence_edge_in_r2scan_ev": 1.25}], "vertical_levels": [{"from_charge": "0", "to_charge": "+1", "above_valence_edge_in_hse06_ev": -0.01, "below_conduction_edge_in_hse06_ev": 2.39, "notes_on_hse06": ["Here it lies within the valence band."]}, {"from_charge": "−1", "to_charge": "−2", "above_valence_edge_in_hse06_ev": 3.31, "below_conduction_edge_in_hse06_ev": -0.93, "notes_on_hse06": ["Here it lies within the conduction band."]}, {"from_charge": "−2", "to_charge": "−1", "above_valence_edge_in_hse06_ev": 0.52, "below_conduction_edge_in_hse06_ev": 1.86}], "states_in_hse06": [{"charge": "+1", "unpaired_electrons": 3, "carriers": "on or beside the defect", "lowest_of_the_charges_tried_at_fermi_levels": "below 1.71 eV", "formation_energy_in_r2scan_ev": 2.76, "correction_included_in_hse06_ev": -0.03, "bonds_of_the_added_Ni": "O at 2.03, O at 2.06, O at 2.09, O at 2.11, O at 2.29 Å", "new_bonds_between_anions": ["O1–O30 at 1.30 Å"], "atoms_with_most_spin": [{"atom": "Ni105", "spin": 1.8}, {"atom": "O1", "spin": 0.63, "from_the_added_atom_angstrom": 2.1, "bonds": "O at 1.30, Ni at 2.06 Å"}, {"atom": "O30", "spin": 0.37, "from_the_added_atom_angstrom": 2.9, "bonds": "O at 1.30, Sn at 2.24, Sn at 2.31 Å"}], "other_minima": [{"uncorrected_energy_over_this_in_hse06_ev": 1.02, "unpaired_electrons": 3}, {"uncorrected_energy_over_this_in_hse06_ev": 1.59, "unpaired_electrons": 5, "carriers": "some trapped elsewhere in the film"}, {"uncorrected_energy_over_this_in_hse06_ev": 2.18, "unpaired_electrons": 5, "carriers": "some trapped elsewhere in the film"}], "unpaired_electrons_tried_in_either_method": [1, 3, 5], "starts": {"HSE06": 6, "r²SCAN": 32}, "largest_force_ev_per_angstrom": 0.031, "relaxed_positions_of_atoms_that_moved_over_0.15_angstrom": {"O1": [2.27, 6.83, 4.24], "O15": [3.92, 9.47, 4.58], "O21": [4.01, 8.49, 1.93], "O30": [2.92, 7.14, 5.32], "O31": [0.97, 6.99, 1.49], "O32": [7.39, 5.6, 3.02], "O33": [8.35, 9.0, 6.73], "O34": [9.21, 4.83, 5.68], "O37": [6.79, 8.48, 2.65], "O39": [9.76, 6.61, 7.61], "O45": [5.86, 8.04, 5.51], "O50": [2.03, 8.8, 8.13], "O51": [0.45, 9.17, 2.91], "O52": [0.62, 8.17, 5.97], "O54": [10.46, 10.46, 0.38], "O59": [3.56, 3.28, 4.74], "O64": [9.26, 7.18, 4.47], "O70": [4.03, 7.09, 7.67], "Sn79": [10.56, 4.77, 7.75], "Sn85": [8.25, 7.01, 6.22], "Sn88": [2.36, 9.17, 6.07], "Sn97": [11.16, 8.79, 1.17], "Sn103": [5.04, 8.16, 3.56], "Ni105": [0.3, 7.45, 4.1]}}, {"charge": "0", "unpaired_electrons": 2, "carriers": "on or beside the defect", "lowest_of_the_charges_tried_at_fermi_levels": "above 1.71 eV and below 2.15 eV", "formation_energy_in_r2scan_ev": 3.6, "bonds_of_the_added_Ni": "O at 2.00, O at 2.08, O at 2.12, O at 2.14, O at 2.21 Å", "new_bonds_between_anions": ["O1–O30 at 1.45 Å"], "atoms_with_most_spin": [{"atom": "Ni105", "spin": 1.78}], "other_minima": [{"uncorrected_energy_over_this_in_hse06_ev": 1.04, "unpaired_electrons": 4}, {"uncorrected_energy_over_this_in_hse06_ev": 1.07, "unpaired_electrons": 2}], "unpaired_electrons_tried_in_either_method": [0, 2, 4], "starts": {"HSE06": 3, "r²SCAN": 28}, "largest_force_ev_per_angstrom": 0.041, "relaxed_positions_of_atoms_that_moved_over_0.15_angstrom": {"O1": [2.76, 7.39, 3.97], "O15": [4.06, 9.58, 4.54], "O17": [9.48, 5.9, 1.6], "O21": [4.05, 8.6, 1.79], "O30": [3.09, 7.18, 5.37], "O31": [1.02, 6.99, 1.59], "O45": [5.95, 7.98, 5.55], "O52": [0.69, 8.14, 5.72], "O59": [3.47, 3.24, 4.75], "O64": [8.97, 7.17, 4.42], "O70": [4.05, 7.04, 7.71], "Sn100": [0.3, 7.81, 7.71], "Sn103": [4.88, 8.11, 3.51]}}, {"charge": "−1", "unpaired_electrons": 3, "carriers": "on or beside the defect", "formation_energy_in_r2scan_ev": 4.76, "correction_included_in_hse06_ev": 0.23, "bonds_of_the_added_Ni": "O at 1.80, O at 1.81, O at 1.90, O at 2.11, O at 2.29 Å", "atoms_with_most_spin": [{"atom": "Ni105", "spin": 2.09}, {"atom": "O52", "spin": 0.34, "from_the_added_atom_angstrom": 1.8, "bonds": "Ni at 1.81, Sn at 2.02 Å"}, {"atom": "O1", "spin": 0.21, "from_the_added_atom_angstrom": 1.8, "bonds": "Ni at 1.80, Sn at 1.98, Sn at 2.06 Å"}, {"atom": "O53", "spin": 0.13, "from_the_added_atom_angstrom": 1.9, "bonds": "Ni at 1.90, Sn at 2.15, Sn at 2.18 Å"}], "other_minima": [{"uncorrected_energy_over_this_in_hse06_ev": 0.12, "unpaired_electrons": 1}, {"uncorrected_energy_over_this_in_hse06_ev": 0.2, "unpaired_electrons": 3}], "unpaired_electrons_tried_in_either_method": [1, 3], "starts": {"HSE06": 3, "r²SCAN": 26}, "largest_force_ev_per_angstrom": 0.022, "relaxed_positions_of_atoms_that_moved_over_0.15_angstrom": {"O1": [2.97, 7.39, 2.78], "O3": [1.24, 5.94, 7.96], "O4": [7.99, 0.32, 2.11], "O5": [6.45, 5.51, 5.93], "O9": [5.75, 3.05, 2.84], "O11": [0.81, 2.05, 4.55], "O12": [8.03, 2.67, 0.98], "O15": [4.06, 9.51, 4.42], "O16": [9.64, 3.65, 3.38], "O18": [-0.02, 1.57, 2.16], "O20": [9.01, 8.56, 1.62], "O21": [4.34, 8.92, 1.4], "O22": [10.11, 1.94, 10.31], "O27": [8.06, 2.28, 5.44], "O30": [2.79, 7.11, 5.39], "O31": [0.79, 7.11, 1.56], "O32": [7.37, 5.61, 2.95], "O33": [8.25, 9.02, 6.76], "O34": [8.95, 5.37, 5.71], "O39": [9.94, 6.79, 7.68], "O40": [1.35, 10.81, 5.64], "O41": [7.24, 4.69, 10.09], "O45": [5.85, 8.03, 5.63], "O46": [10.36, 4.75, 9.96], "O47": [9.67, 10.74, 4.71], "O51": [-0.4, 9.87, 2.46], "O52": [0.99, 8.61, 4.43], "O53": [0.4, 5.47, 3.74], "O54": [10.34, 10.58, 0.19], "O57": [4.73, 1.07, 5.28], "O58": [8.84, 3.86, 8.01], "O59": [3.8, 3.38, 4.67], "O62": [2.77, 1.89, 7.2], "O64": [8.82, 7.59, 4.3], "O65": [0.54, 3.52, 6.88], "Sn74": [7.67, 3.92, 6.36], "Sn76": [8.42, 0.44, 6.06], "Sn77": [9.34, 5.56, 3.66], "Sn79": [10.54, 4.91, 7.85], "Sn80": [4.55, 6.28, 5.89], "Sn81": [0.52, 3.42, 3.01], "Sn82": [11.09, 5.7, 0.48], "Sn83": [9.55, 1.22, 1.27], "Sn84": [8.52, 9.57, 3.34], "Sn85": [7.73, 7.2, 6.01], "Sn88": [2.43, 9.08, 5.76], "Sn90": [10.22, 0.19, 9.27], "Sn100": [0.37, 7.76, 8.3], "Sn103": [4.83, 8.18, 3.2], "Sn104": [6.3, 1.66, 1.44], "Ni105": [1.49, 7.02, 3.73]}}, {"charge": "−2", "unpaired_electrons": 2, "carriers": "on or beside the defect", "lowest_of_the_charges_tried_at_fermi_levels": "above 2.15 eV", "formation_energy_in_r2scan_ev": 6.1, "correction_included_in_hse06_ev": 0.67, "bonds_of_the_added_Ni": "O at 1.95, O at 2.01, O at 2.06, O at 2.10 Å", "atoms_with_most_spin": [{"atom": "Ni105", "spin": 1.77}], "unpaired_electrons_tried_in_either_method": [0, 2], "starts": {"HSE06": 1, "r²SCAN": 16}, "largest_force_ev_per_angstrom": 0.018, "relaxed_positions_of_atoms_that_moved_over_0.15_angstrom": {"O50": [2.05, 8.77, 8.11], "O52": [0.72, 8.08, 5.89], "O64": [8.98, 7.16, 4.43], "Sn100": [0.31, 7.78, 7.89], "Ni105": [0.85, 7.27, 3.41]}}, {"charge": "−3", "unpaired_electrons": 3, "carriers": "some spread over the cell", "bonds_of_the_added_Ni": "O at 1.95, O at 2.02, O at 2.06, O at 2.10 Å", "atoms_with_most_spin": [{"atom": "Ni105", "spin": 1.78}], "other_minima": [{"uncorrected_energy_over_this_in_hse06_ev": 0.0, "unpaired_electrons": 1}], "unpaired_electrons_tried_in_either_method": [1, 3], "starts": {"HSE06": 4, "r²SCAN": 13}, "largest_force_ev_per_angstrom": 0.014, "relaxed_positions_of_atoms_that_moved_over_0.15_angstrom": {"O50": [2.05, 8.78, 8.1], "O52": [0.72, 8.08, 5.88], "Sn100": [0.31, 7.79, 7.89], "Ni105": [0.84, 7.28, 3.41]}}]}